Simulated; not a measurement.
{"formula": "NbV2Sn", "space_group": "P4/mmm", "property": "Mössbauer parameters", "of": {"nucleus": "119Sn"}, "method": {"name": "r²SCAN", "program": "dft", "known_error": "In our tests its isomer shifts missed 27 measured ones by 0.12 mm/s on average, and its splittings were typically a quarter off, and too large for tin(II)."}, "notes": ["The parameters are for atoms at rest. Velocities are for the γ ray of 23.87 keV. The splitting has the sign of eQVzz, for the excited level's tabulated quadrupole moment Q of −132 mb (Stone, IAEA, INDC(NDS)-0833, 2021).", "The hyperfine field rests on the calculated magnetic order, leaves out its orbital and dipolar parts, and isn't given as a value. At Sb in Pd₂MnSb it was 15% too large (Phys. Rev. C 13, OSTI 7362589).", "The isomer shift is against CaSnO₃ or SnO₂, from the density at the nucleus by a straight line that is fitted to the measured shifts of 27 sites. How well it ranks similar crystals hasn't been tested.", "Spin–orbit coupling is left out, which can move the gradients at and beside Sn. In our tests it moved some heavy elements' by next to nothing, and Bi's in Bi₂Se₃ by over half.", "The gradients are those of the magnetic state, whose order, uneven filling of the orbitals or slight distortion can give a site a gradient or an asymmetry that the structure's symmetry forbids.", "The remaining notes are on the crystal's structure and ground state.", "r²SCAN can give a metal moments that are too large, or that the real one lacks, and can choose the wrong order.", "r²SCAN's large moments on V made several metals' volumes over 5% too large in our tests."], "values": {"sites": {"Sn": {"isomer_shift_mm_per_s": 1.63, "quadrupole_splitting_mm_per_s": 1.01, "Vzz_1e21_V_per_m2": -12.2, "asymmetry": 0, "Vzz_axis": "along c (towards a neighbouring Nb)", "contact_hyperfine_field_T": null}}}, "structure": {"cell": {"a": 3.364, "c": 5.997}, "sites": [["Nb", "1a", 0, 0, 0], ["V", "2h", 0.5, 0.5, 0.2317], ["Sn", "1b", 0, 0, 0.5]], "relaxed_in": "r²SCAN", "starting_structure": "a calculated one from the Alexandria database"}, "ground_state": {"method": "r²SCAN", "program": "dft", "energy_above_hull_meV_per_atom": 61, "magnetic_order": "antiferromagnetic"}, "notes_on_the_results": {"notes": ["At Sn the calculation gives a contact hyperfine field of zero.", "By Löwdin's projections, Sn's valence shell holds 1.37 s and 3.11 p electrons, of which the p orbital along the axis of Vzz holds 1.13 electrons, and the two across it 0.99 each on average. These counts move charge from anions to cations, so they compare only between sites with like neighbours, and to about 0.03 electron. In our tests an imbalance of under 0.2 electron followed the gradient poorly. In a few test crystals an s electron was worth about +3.6 mm/s of shift, and a p electron −0.4."]}, "run_times": {"this_property": ["r²SCAN single point with electric field gradients, 2 runs (8 atoms, spin-polarised): 30 s (1,372 k-points) and 32 s (2,880 k-points) on 16 vCPUs.", "r²SCAN single point (8 atoms, 640 k-points, spin-polarised): 72 s on 4 vCPUs (Intel Xeon).", "Together these used 21 vCPU-minutes."]}}